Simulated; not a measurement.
{"material": "amorphous SiO₂/largely crystalline HfO₂ with an oxide layer of 50% Ba and 50% Nb", "family": "dipole layers between amorphous silica and largely crystalline hafnia", "design": {"dopant": "Ba", "codopant": "Nb", "share": 50}, "added_cations_1e14_per_cm2": {"Ba": 3.63, "Nb": 3.63}, "method": "Learned potentials made this structure. NEP89 quenched the two films, and PET-MAD relaxed them, and then, with every mass set to 25 u, melted the middle of the stack at 5000 K, held it at 3200 K for 4.5 ps, cooled it to 1400 K in 9 ps and then to 100 K, and relaxed it. r²SCAN at 500 eV (PAW, Γ point, dipole correction) then relaxed it for up to 12 steps, towards 0.12 eV/Å. Atoms tagged 0 stayed where the potentials put them, and those tagged 2 moved as one body. The undoped stacks' and crystalline oxides' values were calculated beforehand in the DFT code, with the same PAW files. A threshold shift is the vacuum step of a blank, which is the same stack with a layer of HfO₂, less this stack's.", "check_against_measurements": "This method missed its check: for six elements, differences between mean shifts were 0.32 V off, where 0.25 was allowed and predicting no change gives 0.44. That supports a large change's direction, and not its size. The other quantities are unchecked. No measured shift was compared for Ba. No measured shift was compared for Nb.", "limits": "There is no silicon channel, gate metal or fixed charge, and the layer was put at the interface by hand. The potentials have no explicit long-range electrostatics. PET-MAD's energies favour large dipoles more than r²SCAN's do, so it probably exaggerates differences between layers. The slab's free faces can set its gap. The melt's height is fixed by an assumed volume for each oxide, which the added thickness mostly repeats.", "note": "This is one small glass. Its step scatters from glass to glass by 0.6 to 1.2 V, depending on the layer, so only the mean of many is a prediction. A state's shares are as the DFT code divides it among the atoms, and another division would give other shares.", "zero_of_the_shifts": "The blank only adds HfO₂ to HfO₂, which should shift nothing, yet its vacuum step lies 0.26 ± 0.05 V from that of the stack with no layer, for an unknown cause. So the zero of these shifts is unsure by about that much, and those from the blank were mostly more negative than the measured ones.", "threshold_shift_of_all_cells_V": {"mean": -0.804, "standard_error": 0.074, "cells": 128, "mean_from_the_stack_with_no_layer": -0.539}, "r2SCAN": {"vacuum_step_hafnia_less_silica_eV": -0.255, "slab_gap_eV": 3.572, "highest_filled_state_shares": {"O": 0.95, "Si": 0.0, "Hf": 0.05, "Nb": 0.0, "Ba": 0.0}, "lowest_empty_state_shares": {"O": 0.37, "Si": 0.02, "Hf": 0.0, "Nb": 0.59, "Ba": 0.02}, "threshold_shift_V": -0.541, "largest_force_left_eV_per_angstrom": 0.787, "dopants": {"Ba": {"effective_coordination_number": 7.02, "oxygen_bond_angstrom": 2.794, "share_of_its_oxygens_on_Si": 0.31, "share_of_its_oxygens_on_Hf": 0.54}, "Nb": {"effective_coordination_number": 4.11, "oxygen_bond_angstrom": 1.89, "share_of_its_oxygens_on_Si": 0.16, "share_of_its_oxygens_on_Hf": 0.58}}, "Si_O_Si_bridges": 46, "oxygens_on_one_Si": 4, "O_O_bonds": 0}, "structure_from_the_learned_potentials": {"cell_angstrom": [10.5, 10.5, 30.0], "elements": "O Si O O Si O O O Si O O O Si Si O O Si O O Si Si Si O O O O O O O Si Si O O Si O Si Si O Si O O O O O O O Si O O Si O Si O Si O Si O O O Si O O O Si O O Si Si O O O O O O Hf O O Hf O Hf O Hf O O Hf O O O O O O Hf O O Hf Hf O O Hf O Hf O O O O O O Hf Hf Hf O Hf O Hf Hf O Hf O O O O Hf O O O Hf Hf O O Hf O O O Hf O O Hf O O O Hf O O O O Nb Ba O O O Ba O O O Nb Ba Ba O O O Nb Nb O O O O", "tags": "1110100111100111100000000110110111001101000010001111101001101001000010112221222212112121221121211111221121111122211211221122122112221211122212211111111111111111111111", "positions_angstrom": [[0.246, 8.184, 12.572], [9.59, 9.279, 12.205], [5.962, 6.154, 9.283], [5.727, 4.44, 7.468], [3.95, 8.062, 11.807], [9.86, 3.636, 6.068], [4.069, 10.345, 7.807], [7.396, 7.85, 10.554], [0.583, 1.437, 12.1], [6.935, 3.881, 9.841], [4.864, 5.177, 13.937], [3.89, 1.062, 5.464], [5.192, 7.603, 6.252], [5.862, 2.005, 11.222], [1.32, 4.413, 10.109], [3.268, 5.742, 9.278], [1.601, 5.773, 9.371], [2.062, 2.992, 5.817], [9.553, 6.292, 6.226], [6.739, 4.906, 8.625], [4.602, 10.347, 6.261], [10.162, 10.208, 6.694], [0.714, 2.523, 8.004], [4.682, 3.587, 5.38], [3.867, 2.398, 7.723], [8.135, 8.791, 12.815], [2.205, 1.298, 12.37], [0.279, 1.008, 5.897], [8.896, 2.297, 9.148], [8.441, 8.6, 9.539], [3.622, 2.554, 6.103], [1.127, 7.012, 10.387], [4.847, 0.989, 12.016], [7.03, 7.746, 12.145], [6.201, 0.14, 6.429], [4.479, 6.776, 9.096], [1.12, 6.965, 11.99], [0.429, 1.453, 10.5], [4.22, 1.172, 8.749], [3.162, 0.853, 9.973], [7.399, 4.626, 5.492], [4.439, 8.884, 5.554], [8.222, 4.952, 7.939], [5.248, 6.187, 5.458], [5.503, 1.676, 9.637], [1.017, 6.368, 7.934], [5.783, 4.693, 5.875], [9.318, 7.638, 8.562], [0.527, 5.537, 12.59], [9.912, 4.286, 12.587], [3.191, 9.47, 11.973], [3.364, 0.496, 11.544], [10.165, 0.238, 12.698], [8.778, 4.847, 6.392], [5.434, 8.116, 12.515], [7.301, 9.563, 6.932], [8.658, 9.953, 6.153], [0.328, 2.902, 12.773], [2.778, 7.001, 12.368], [10.303, 7.266, 7.318], [7.487, 1.884, 11.327], [10.142, 0.188, 8.248], [4.367, 7.405, 7.623], [8.201, 3.036, 10.377], [7.586, 9.566, 8.534], [0.325, 8.695, 6.664], [10.347, 1.604, 9.016], [0.586, 2.57, 6.389], [9.142, 4.061, 11.172], [6.732, 8.081, 6.529], [9.405, 9.393, 10.588], [1.721, 7.096, 19.201], [8.727, 9.409, 22.606], [5.228, 6.686, 22.805], [1.729, 8.16, 24.19], [7.003, 8.02, 20.61], [3.47, 1.764, 24.614], [10.475, 0.324, 23.084], [5.221, 4.157, 22.608], [10.475, 5.573, 23.091], [8.483, 5.28, 18.88], [5.23, 8.159, 24.195], [3.533, 5.294, 20.977], [10.329, 2.785, 20.74], [6.976, 0.322, 23.092], [3.501, 7.969, 20.784], [6.974, 1.762, 24.62], [6.97, 2.743, 20.697], [10.478, 9.455, 24.558], [1.726, 6.686, 22.803], [6.999, 7.659, 17.122], [8.633, 3.932, 20.461], [1.724, 1.436, 22.799], [0.149, 1.311, 17.159], [8.722, 2.909, 24.195], [1.736, 8.912, 20.526], [3.409, 10.497, 20.937], [5.132, 7.784, 18.922], [6.923, 1.195, 19.149], [3.591, 2.78, 20.761], [1.722, 2.908, 24.192], [6.981, 9.456, 24.568], [0.543, 4.488, 18.684], [0.004, 0.017, 20.874], [3.477, 7.016, 24.614], [9.354, 9.254, 16.018], [1.802, 4.159, 15.876], [5.304, 3.918, 20.477], [10.291, 1.375, 19.295], [3.656, 6.43, 19.288], [10.474, 1.761, 24.616], [3.476, 5.573, 23.089], [8.727, 6.686, 22.804], [3.621, 1.331, 19.37], [1.706, 3.827, 20.369], [8.725, 1.439, 22.802], [10.276, 6.432, 19.21], [8.788, 10.374, 18.948], [3.48, 9.458, 24.566], [10.479, 7.014, 24.619], [10.435, 7.968, 20.737], [8.777, 9.123, 20.567], [5.233, 9.407, 22.609], [5.226, 1.435, 22.806], [6.965, 5.329, 20.959], [8.729, 8.16, 24.192], [6.975, 5.571, 23.093], [10.414, 5.311, 20.951], [8.834, 4.365, 13.745], [3.475, 0.322, 23.088], [6.965, 4.204, 24.569], [1.732, 9.407, 22.605], [3.333, 1.328, 17.212], [5.222, 2.91, 24.194], [7.008, 0.058, 20.892], [2.91, 4.506, 18.687], [5.202, 9.113, 20.536], [8.716, 4.159, 22.611], [6.98, 7.012, 24.62], [1.722, 4.157, 22.609], [6.95, 6.664, 19.071], [10.468, 4.204, 24.565], [3.471, 4.207, 24.566], [5.156, 10.438, 19.043], [6.999, 0.177, 17.202], [8.186, 9.184, 17.282], [4.641, 8.757, 16.541], [5.584, 3.399, 12.066], [2.201, 9.715, 15.714], [8.598, 2.469, 18.804], [9.273, 3.749, 16.339], [0.141, 6.325, 17.085], [8.816, 7.876, 18.829], [7.177, 6.237, 12.698], [1.764, 0.328, 17.018], [4.596, 3.808, 16.565], [2.909, 4.111, 12.163], [1.706, 2.029, 19.289], [4.272, 7.893, 10.241], [1.86, 9.918, 18.703], [6.479, 4.567, 13.49], [1.732, 5.351, 17.218], [3.329, 6.457, 17.104], [5.457, 5.242, 18.874], [6.757, 3.789, 15.125], [5.308, 2.479, 18.833]]}, "structure_after_r2SCAN": {"cell_angstrom": [10.5, 10.5, 30.0], "elements": "O Si O O Si O O O Si O O O Si Si O O Si O O Si Si Si O O O O O O O Si Si O O Si O Si Si O Si O O O O O O O Si O O Si O Si O Si O Si O O O Si O O O Si O O Si Si O O O O O O Hf O O Hf O Hf O Hf O O Hf O O O O O O Hf O O Hf Hf O O Hf O Hf O O O O O O Hf Hf Hf O Hf O Hf Hf O Hf O O O O Hf O O O Hf Hf O O Hf O O O Hf O O Hf O O O Hf O O O O Nb Ba O O O Ba O O O Nb Ba Ba O O O Nb Nb O O O O", "tags": "1110100111100111100000000110110111001101000010001111101001101001000010112221222212112121221121211111221121111122211211221122122112221211122212211111111111111111111111", "positions_angstrom": [[0.255, 8.233, 12.515], [9.57, 9.297, 12.2], [5.96, 6.146, 9.289], [5.727, 4.44, 7.468], [3.957, 8.09, 11.771], [9.86, 3.636, 6.068], [4.069, 10.345, 7.807], [7.368, 7.888, 10.5], [0.542, 1.46, 12.089], [6.909, 3.836, 9.792], [5.117, 5.202, 13.999], [3.89, 1.062, 5.464], [5.192, 7.603, 6.252], [5.829, 2.057, 11.191], [1.28, 4.428, 10.094], [3.273, 5.741, 9.281], [1.605, 5.783, 9.374], [2.062, 2.992, 5.817], [9.553, 6.292, 6.226], [6.739, 4.906, 8.625], [4.602, 10.347, 6.261], [10.162, 10.208, 6.694], [0.714, 2.523, 8.004], [4.682, 3.587, 5.38], [3.867, 2.398, 7.723], [8.105, 8.816, 12.77], [2.159, 1.31, 12.368], [0.279, 1.008, 5.897], [8.881, 2.262, 9.147], [8.45, 8.615, 9.529], [3.622, 2.554, 6.103], [1.172, 7.051, 10.368], [4.805, 1.083, 12.033], [7.043, 7.742, 12.085], [6.201, 0.14, 6.429], [4.479, 6.776, 9.096], [1.139, 7.016, 11.97], [0.431, 1.439, 10.49], [4.22, 1.172, 8.749], [3.154, 0.884, 9.968], [7.399, 4.626, 5.492], [4.439, 8.884, 5.554], [8.222, 4.952, 7.939], [5.248, 6.187, 5.458], [5.52, 1.632, 9.621], [1.017, 6.368, 7.934], [5.783, 4.693, 5.875], [9.318, 7.638, 8.562], [0.518, 5.581, 12.527], [9.892, 4.36, 12.497], [3.224, 9.508, 11.944], [3.341, 0.543, 11.543], [10.114, 0.273, 12.703], [8.778, 4.847, 6.392], [5.438, 8.102, 12.488], [7.301, 9.563, 6.932], [8.658, 9.953, 6.153], [0.22, 2.924, 12.725], [2.804, 7.023, 12.348], [10.303, 7.266, 7.318], [7.456, 1.939, 11.362], [10.142, 0.188, 8.248], [4.367, 7.405, 7.623], [8.184, 3.032, 10.351], [7.586, 9.566, 8.534], [0.325, 8.695, 6.664], [10.347, 1.604, 9.016], [0.586, 2.57, 6.389], [9.109, 4.114, 11.092], [6.732, 8.081, 6.529], [9.403, 9.413, 10.577], [1.752, 6.142, 18.416], [8.76, 8.433, 21.775], [5.261, 5.711, 21.974], [1.761, 7.185, 23.36], [7.042, 7.054, 19.778], [3.502, 0.789, 23.784], [10.507, -0.652, 22.254], [5.254, 3.181, 21.778], [10.507, 4.597, 22.261], [8.532, 4.317, 18.051], [5.263, 7.184, 23.365], [3.562, 4.336, 20.133], [10.398, 1.829, 19.897], [7.008, -0.653, 22.261], [3.55, 7.023, 19.944], [7.006, 0.786, 23.789], [7.006, 1.774, 19.87], [10.511, 8.48, 23.727], [1.758, 5.71, 21.972], [7.12, 6.698, 16.259], [8.681, 2.959, 19.648], [1.757, 0.461, 21.968], [0.227, 0.401, 16.331], [8.755, 1.933, 23.365], [1.749, 7.94, 19.718], [3.421, 9.529, 20.09], [5.203, 6.854, 18.074], [6.98, 0.235, 18.346], [3.632, 1.835, 19.923], [1.755, 1.932, 23.361], [7.014, 8.48, 23.737], [0.608, 3.573, 17.812], [0.04, -0.951, 20.072], [3.51, 6.04, 23.784], [9.522, 8.374, 15.284], [2.092, 3.472, 14.914], [5.348, 2.97, 19.656], [10.388, 0.394, 18.48], [3.714, 5.518, 18.467], [10.507, 0.786, 23.785], [3.508, 4.597, 22.259], [8.76, 5.711, 21.973], [3.655, 0.371, 18.553], [1.758, 2.885, 19.532], [8.757, 0.464, 21.972], [10.317, 5.488, 18.396], [8.83, 9.424, 18.142], [3.513, 8.483, 23.736], [10.512, 6.038, 23.788], [10.455, 6.995, 19.941], [8.813, 8.162, 19.752], [5.266, 8.431, 21.779], [5.258, 0.46, 21.975], [7.005, 4.358, 20.119], [8.762, 7.184, 23.362], [7.008, 4.596, 22.262], [10.45, 4.336, 20.109], [8.794, 4.483, 13.637], [3.508, -0.653, 22.258], [6.998, 3.229, 23.739], [1.764, 8.432, 21.774], [3.352, 0.275, 16.42], [5.255, 1.935, 23.364], [7.06, -0.913, 20.072], [2.962, 3.603, 17.81], [5.247, 8.16, 19.704], [8.749, 3.183, 21.781], [7.012, 6.037, 23.79], [1.755, 3.182, 21.778], [6.995, 5.728, 18.222], [10.5, 3.229, 23.735], [3.504, 3.232, 23.736], [5.227, 9.512, 18.245], [7.094, -0.76, 16.377], [8.276, 8.254, 16.47], [4.755, 7.703, 15.547], [5.507, 3.498, 11.921], [2.223, 8.701, 14.862], [8.671, 1.503, 18.011], [9.297, 2.81, 15.744], [0.195, 5.432, 16.263], [8.86, 6.928, 18.016], [7.23, 6.237, 12.552], [1.764, -0.696, 16.17], [4.634, 2.72, 15.857], [2.893, 4.152, 12.315], [1.768, 1.118, 18.448], [4.28, 7.922, 10.21], [1.698, 8.988, 17.911], [6.606, 4.476, 13.334], [1.811, 4.508, 16.39], [3.319, 5.683, 16.353], [5.494, 4.303, 18.042], [6.806, 3.127, 14.59], [5.348, 1.531, 18.014]]}, "run_times": ["melt and quench of 2 cells with the learned potential PET-MAD, 64 runs (166 atoms): 2,887 to 5,037 s each on 4 vCPUs (AMD EPYC, Intel Xeon).", "r²SCAN relaxation, 128 runs (166 atoms): 111 to 1,310 s each on 16 vCPUs (AMD EPYC, Intel Xeon).", "HSE06 single point, 4 runs (166 atoms): 377 to 458 s each on 16 vCPUs (AMD EPYC)."]}